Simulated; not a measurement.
{"formula": "Sr5Ge2As", "space_group": "I4/mcm", "property": "electric field gradients and quadrupole couplings", "method": {"name": "r²SCAN", "program": "dft", "known_error": "In our tests on 74 crystals, none a known magnet or with a U, 83 quadrupole couplings lay typically 10% from the measured ones, but small ones can be far off, and in four salts with nearly degenerate d orbitals Fe's Mössbauer splittings were mostly 1.6 to 3 times too large."}, "notes": ["The gradients are for atoms at rest. Vzz is the tensor's principal value of largest size. A coupling is the size of eQVzz/h, for the isotope's tabulated quadrupole moment Q (Stone, IAEA, INDC(NDS)-0833, 2021). A site's number counts its element's sites in the structure's order.", "The gradients are those of the magnetic state, whose order, uneven filling of the orbitals or slight distortion can give a site a gradient or an asymmetry that the structure's symmetry forbids. Where it makes a site's atoms differ, the largest is given. An NQR line leaves out the hyperfine field of that order, which would split it."], "caution": "Some of these results are doubtful; see the notes after them.", "structure": {"cell": {"a": 8.181, "c": 15.274}, "sites": [["Sr", "4c", 0, 0, 0], ["Sr", "16l", 0.1726, 0.6726, 0.1436], ["Ge", "8h", 0.3849, 0.8849, 0], ["As", "4a", 0, 0, 0.25]], "relaxed_in": "r²SCAN", "starting_structure": "a calculated one from the Alexandria database"}, "values": {"sites": {"Sr1": {"Vzz_1e21_V_per_m2": 11.3, "asymmetry": 0.0, "isotope": "87Sr", "quadrupole_coupling_size_MHz": 83.6, "highest_NQR_line_MHz": 13.9}, "Sr2": {"Vzz_1e21_V_per_m2": 1.96, "asymmetry": 0.26, "isotope": "87Sr", "quadrupole_coupling_size_MHz": 14.5, "highest_NQR_line_MHz": 2.4}, "Ge": {"Vzz_1e21_V_per_m2": 13.3, "asymmetry": 0.26, "isotope": "73Ge", "quadrupole_coupling_size_MHz": 62.8, "highest_NQR_line_MHz": 10.4}, "As": {"Vzz_1e21_V_per_m2": 2.89, "asymmetry": 0.0, "Vzz_axis": "along c (towards a neighbouring Sr)", "isotope": "75As", "quadrupole_coupling_size_MHz": 21.8, "highest_NQR_line_MHz": 10.9}}}, "ground_state": {"method": "r²SCAN", "program": "dft", "energy_above_hull_meV_per_atom": 26, "magnetic_order": "ferromagnetic", "kind_of_order_is_decided_in_this_method": false}, "notes_on_the_results": {"notes": ["By Löwdin's projections, As's p orbital along the axis of Vzz holds 1.32 electrons, and the two across it 1.36 each on average. These counts move charge from anions to cations, so they compare only between sites with like neighbours, and to about 0.03 electron. In our tests an imbalance of under 0.2 electron followed the gradient poorly.", "At Sr1, Sr2 and Ge, a coarser mesh of k-points may change the gradient by up to a quarter, or by 0.04 × 10²¹ V/m² where it is small.", "The remaining notes are on the crystal's structure and ground state.", "The magnetic order is undecided, since a rougher run with opposed spins, which are slight within the atomic spheres, ended near or below parallel spins and wasn't followed up. DFT often gives a metal weak moments that the real one lacks, so this one's may not be real."]}, "run_times": {"this_property": ["r²SCAN single point with electric field gradients, 2 runs (16 atoms, spin-polarised): 32 s (200 k-points) and 60 s (432 k-points) on 16 vCPUs (AMD EPYC).", "r²SCAN single point (16 atoms, 200 k-points, spin-polarised): 50 s on 16 vCPUs (AMD EPYC).", "Together these used 38 vCPU-minutes."]}}